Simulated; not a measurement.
{"formula": "Ba3YIr2O9", "space_group": "P6_3/mmc", "property": "surface energy and work function", "of": {"face": "(1 0 -1 0)", "termination": "half a plane of Ba2Y2, with O at 0.09 Å beneath it as cut"}, "method": {"name": "r²SCAN on a slab", "program": "dft", "known_error": "In our r²SCAN tests on four faces of Fe and Ni, work functions were 0.25 to 1.0 eV too low, and Fe's mean surface energy matched measurement; other magnets' are untested."}, "notes": ["The slab was started in the crystal's magnetic order, and no other was tried at the face.", "The surface stress is rough: in our test on one face of a metal, it went from 0.8 to 1.9 N/m with the mesh and the thickness.", "The cut leaves half of one plane on each side, and a face that ends in a whole plane can have very different values.", "The cut breaks 23.4 Ba–O (2.90 to 2.97 Å) and 7.0 Y–O (2.20 Å) bonds per nm², for the two new faces together.", "The slab is bare and stoichiometric. A learned potential (PET-OMat) chose its cut and starting positions, from which r²SCAN relaxed it. A reconstruction may have been missed, and no other thickness was tried.", "The values leave out spin–orbit coupling.", "The remaining notes are on the crystal's structure and ground state.", "Without a U, r²SCAN can turn an insulating oxide or halide with moments into a metal.", "r²SCAN can give a metal moments that are too large, or that the real one lacks, and can choose the wrong order."], "caution": "The crystal's structure or ground state is in some doubt; see the notes after the results.", "values": {"surface_energy_J_per_m2": 1.29, "work_function_eV": 2.05, "tensile_surface_stress_averaged_over_directions_N_per_m": 0.6, "outer_atoms_move_out_from_slab_middle_A": {"Ba": -0.3, "Y": -0.15}}, "structure": {"cell": {"a": 5.885, "c": 14.542}, "sites": [["Ba", "2b", 0, 0, 0.25], ["Ba", "4f", "1/3", "2/3", 0.0926], ["Y", "2a", 0, 0, 0], ["Ir", "4f", "1/3", "2/3", 0.6648], ["O", "6h", 0.5086, 0.0172, 0.25], ["O", "12k", 0.1766, 0.3532, 0.5873]], "relaxed_in": "r²SCAN", "starting_structure": "a calculated one from the Materials Project", "slab": {"atoms": 60, "thickness_A": 10.2, "surface_cell": {"a": 5.89, "b": 14.54, "gamma": 90.0}}}, "ground_state": {"method": "r²SCAN", "program": "dft", "energy_above_hull_meV_per_atom": 0, "magnetic_order": "ferromagnetic", "kind_of_order_is_decided_in_this_method": false}, "notes_on_the_results": {"notes": ["Another cut of this face gives 1.34 J/m².", "The remaining notes are on the crystal's structure and ground state.", "The magnetic order is undecided, since the lowest states are too close to rank with confidence.", "Spin–orbit coupling takes the ground state's density of states at the Fermi level from 0.29 to 0.36 per eV per atom."]}, "run_times": {"this_property": ["The learned potential PET-OMat, first guess at the structure, which DFT may not use (30 atoms): 8 s on 4 vCPUs (AMD EPYC).", "The learned potential PET-OMat, screening and relaxations of candidate slabs, 4 runs: from 86 s (at most 96 atoms, 1 face) to 7.3 min (at most 162 atoms, 6 faces) on 16 vCPUs (AMD EPYC), summing to 15 min.", "r²SCAN relaxation in a fixed cell, 6 runs (spin-polarised, cell with vacuum): from 96 s (30 atoms, 49 k-points, 8 steps) to 23 min (90 atoms, 21 k-points, 10 steps) on 16 vCPUs (AMD EPYC), summing to 54 min.", "r²SCAN single point, 10 runs (spin-polarised): from 46 s (30 atoms, 500 k-points) to 19 min (90 atoms, 40 k-points, cell with vacuum) on 16 vCPUs (AMD EPYC), summing to 57 min.", "Together these used 33 vCPU-hours.", "These runs were for 6 cuts of its faces together."]}}